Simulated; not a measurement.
{"formula": "Bi14Mo5O36", "space_group": "C2", "property": "surface energy and band edges", "of": {"face": "(5 1 -1)", "terminations": ["half a plane of O, with Bi at 0.52 Å beneath it as cut", "half a plane of O, with BiO at 0.09 Å beneath it as cut"]}, "method": {"name": "r²SCAN on a slab", "program": "dft"}, "notes": ["The cut leaves half of one plane on each side, and a face that ends in a whole plane can have very different values.", "The slab's two sides differ, so its energy and stress are their means, and any pair of numbers is in the order of the terminations.", "The slab is bare and stoichiometric. A learned potential (PET-OMat) chose its cut.", "The values leave out spin–orbit coupling."], "caution": "Some of these results are doubtful; see the notes after them.", "values": {"mean_surface_energy_J_per_m2": null, "ionisation_energy_eV": null, "electron_affinity_eV": null}, "structure": {"cell": {"a": 34.482, "b": 5.665, "c": 8.664, "beta": 99.48}, "sites": [["Bi", "4c", 0.0263, 0, 0.327], ["Bi", "4c", 0.0518, 0.5, 0.6067], ["Bi", "4c", 0.1049, 0.4772, 0.2676], ["Bi", "4c", 0.1301, 0.9735, 0.557], ["Bi", "4c", 0.1805, 0.0077, 0.2252], ["Bi", "4c", 0.2101, 0.5616, 0.5322], ["Bi", "4c", 0.2414, 0.0032, 0.8111], ["Mo", "2a", 0, 0.4906, 0], ["Mo", "4c", 0.0813, 0.9862, 0.94], ["Mo", "4c", 0.1611, 0.5157, 0.9007], ["O", "2b", 0, 0.2136, 0.5], ["O", "2b", 0, 0.7106, 0.5], ["O", "4c", 0.0137, 0.3199, 0.8451], ["O", "4c", 0.0393, 0.6707, 0.0896], ["O", "4c", 0.0451, 0.8552, 0.7942], ["O", "4c", 0.0683, 0.1389, 0.1049], ["O", "4c", 0.0733, 0.2666, 0.4287], ["O", "4c", 0.0764, 0.7555, 0.4466], ["O", "4c", 0.1052, 0.1895, 0.8351], ["O", "4c", 0.1181, 0.7768, 0.0165], ["O", "4c", 0.1282, 0.6139, 0.7291], ["O", "4c", 0.1497, 0.2128, 0.3777], ["O", "4c", 0.1525, 0.7272, 0.3924], ["O", "4c", 0.1559, 0.3711, 0.0839], ["O", "4c", 0.1918, 0.3157, 0.819], ["O", "4c", 0.195, 0.7467, 0.9577], ["O", "4c", 0.198, 0.9095, 0.6251], ["O", "4c", 0.2317, 0.7313, 0.3422], ["O", "4c", 0.2329, 0.2142, 0.3064]], "relaxed_in": "r²SCAN", "starting_structure": "a calculated one from the Materials Project", "slab": {"atoms": 275, "thickness_A": 20.3, "surface_cell": {"a": 10.35, "b": 19.88, "gamma": 89.4}}}, "ground_state": {"method": "r²SCAN", "program": "dft", "energy_above_hull_meV_per_atom": 1, "magnetic_order": "none"}, "notes_on_the_results": {"notes": ["As cut, the slab has an electric field inside, from a polar cut or from charge that passes between its sides, and it wasn't relaxed. Another termination of this face needn't have one. Such a field tilts a slab's levels, and makes its energy depend on its thickness. So its figures are unreliable, and none is given as a value.", "The cut breaks 9.2 Bi–O (2.17 to 2.67 Å) and 0.5 Mo–O (2.43 Å) bonds per nm², besides 7.3 Bi–O (2.71 to 3.03 Å) contacts, for the two new faces together.", "The remaining notes are on the crystal's structure and ground state.", "Without spin–orbit coupling, a wide gap in r²SCAN of an oxide of Bi is typically within about 10% of the measured edge of absorption."], "on_the_method": {"known_error": "None applies, since it gives no value."}}, "run_times": {"this_property": ["The learned potential PET-OMat, first guess at the structure, which DFT may not use (55 atoms): 21 s on 4 vCPUs (Intel Xeon).", "The learned potential PET-OMat, screening and relaxations of candidate slabs, 6 runs: from 11 s (at most 128 atoms) to 16 min (at most 128 atoms, 8 faces) on 16 vCPUs, summing to 42 min.", "r²SCAN single point, 25 runs: from 17 s (55 atoms, 6 k-points, cell with vacuum) to 20 min (165 atoms, 30 k-points, cell with vacuum) on 16 vCPUs (AMD EPYC), summing to 1.9 h.", "r²SCAN single point, 3 runs (cell with vacuum): from 12 min (165 atoms, 40 k-points) to 47 min (275 atoms, 18 k-points) on 32 vCPUs, summing to 85 min.", "r²SCAN relaxation in a fixed cell, 7 runs (cell with vacuum): from 40 s (55 atoms, 6 k-points, 9 steps) to 39 min (165 atoms, 8 k-points, 14 steps) on 16 vCPUs, summing to 61 min.", "r²SCAN single point with band energies, 4 runs: from 30 s (55 atoms, 15 k-points, bands at 1 k-point) to 17 min (165 atoms, 30 k-points, bands at 14 k-points, cell with vacuum) on 16 vCPUs (AMD EPYC), summing to 26 min.", "HSE06 single point with band energies (55 atoms, 15 k-points, bands at 6 k-points): 3.0 min on 32 vCPUs (AMD EPYC).", "HSE06 single point, 2 runs (55 atoms, 6 k-points, cell with vacuum): 18 to 21 min each on 16 vCPUs (AMD EPYC).", "Together these used 123 vCPU-hours.", "These runs were for 7 cuts of its faces together."]}}